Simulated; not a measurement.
{"formula": "Ga2Al", "space_group": "Cmmm", "property": "Bader charges", "method": {"name": "r²SCAN, with Bader's analysis of the density", "program": "our DFT code", "known_error": "In our tests on over 100 crystals, our DFT code's and VASP's mean charges of an element differed by 0.01 e in the median, and by about 0.3 e at most, in perchlorates, where our DFT code's match a calculation with all the electrons."}, "notes": ["Sites are numbered by element in the order of the structure's list, and are given only where an element's atoms differ by 0.05 e or more.", "A Bader charge is not an oxidation state: in a salt it's usually smaller, and in an alloy it also counts how the atoms share the space.", "Our own script averages the atoms' charges, and gives any maximum of the density on a bond between two like atoms of a non-metal or metalloid to those atoms.", "Electrons between the atoms, as in an electride, count as an atom's unless the density has a maximum there."], "caution": "The crystal's structure or ground state is in some doubt; see the notes after the results.", "structure": {"cell": {"a": 4.085, "b": 12.571, "c": 3.953}, "sites": [["Ga", "2a", 0, 0, 0], ["Ga", "2c", 0.5, 0, 0.5], ["Ga", "4i", 0, 0.3309, 0], ["Al", "4j", 0, 0.1674, 0.5]], "relaxed_in": "r²SCAN", "starting_structure": "a calculated one from the Alexandria database"}, "values": {"mean_charges_e": {"Ga": -0.31, "Al": 0.62}, "charges_of_unlike_sites_e": {"Ga1": -0.24, "Ga2": -0.17, "Ga3": -0.42}, "mean_basin_volumes_Å3": {"Ga": 18.4, "Al": 14.0}}, "ground_state": {"method": "r²SCAN", "program": "our DFT code", "energy_above_hull_meV_per_atom": 117, "magnetic_order": "none"}, "notes_on_the_results": {"notes": ["The remaining notes are on the crystal's structure and ground state.", "The crystal's relaxation began in space group P2/m with 6 atoms in the primitive cell, and ended within 0.03 Å of the higher symmetry of space group Cmmm.", "Another structure of this formula, one from Alexandria in space group R-3m, lies 50 meV per atom below the crystal."]}, "run_times": {"this_property": ["Our DFT code, r²SCAN single point with Bader charges (6 atoms, 864 k-points): 27 s on 4 vCPUs (Intel Xeon)."]}}